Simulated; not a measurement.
{"material": "I-43d Y₂C₃(110) on P6₄22 TaSi₂(10-10)", "family": "joints between two conductors", "design": {"substrate": "TaSi2", "film": "Y2C3", "fit": 1}, "method": "One abrupt interface between two stoichiometric slabs in vacuum, at 0 K, with the film strained to the substrate. Indices are on the axes of each space group's standard setting. Each crystal was relaxed beforehand in r²SCAN+rVV10 in VASP. The learned potential PET-MAD ranked its faces and endings, and with D3 chose the arrangement, and but for magnetic metals and some other magnets set the film's thinning and inner displacements and each slab's far face, which DFT holds as they are. r²SCAN+rVV10 in our DFT code (PAW, 480 eV, dipole correction) relaxed up to 6 Å on each side of the interface, and the same atoms of each slab alone, for up to three pairs of endings. The values are those of the pair with the highest work of separation less the cost of its two cuts, which is the potential's less what the bare slabs gain in DFT.", "check_against_measurements": {"summary": "The works were compared with published values for 30 pairs. The 6 pairs of solid elements, whose values rest on estimated surface energies, were 0.27 J/m² off (root mean square), but the 24 of a metal on a carbide, nitride or boride, mostly measured as liquid drops and then raised by 28% (the median by which the solid metals' calculated surface energies exceed their liquids' measured surface tensions), were 1.3 J/m² too high on average, and their differences hardly beat predicting none (1.15 against 1.26 J/m²). The work functions of 41 faces, nearly all of elements, were 0.31 eV off, and 0.11 eV too low on average. Works between other compounds, and the distance, are unchecked. About a fifth of the library was added after this comparison: most of its magnets, ordered alloys and semimetals, every crystal of over 24 atoms, and those with Pr, Nd or a noble gas.", "properties": {"work of separation": {"bar": "missed, with an error in a change of 1.18 J/m², against a bar of 0.45 and 1.44 for predicting no change", "least_change_taken_as_resolved": "1.45 J/m²"}, "contact potential": {"bar": "missed, with an error in a change of 0.41 eV, against a bar of 0.30 and 0.82 for predicting no change", "least_change_taken_as_resolved": "0.45 eV"}}}, "warnings": ["Nothing tests how far the two crystals would react in time, or whether this interface could be grown. Other faces, endings or oxygen contents can give very different values."], "substrate": {"formula": "TaSi2", "space_group": "P6_422", "lattice_lengths_A": [4.767, 4.767, 6.553], "face": "(10-10)", "cells_in_the_ending": 1, "outer_planes_before_relaxing": "Ta, Si₂ at 0.7 Å, Si at 1.3 Å, Ta₂ at 2.1 Å", "on_the_relaxed_bare_face": "each element's outermost atom lies at a depth of 0.0 Å for Ta and 0.3 Å for Si", "bare_work_function_eV": 3.82}, "film": {"formula": "Y2C3", "space_group": "I-43d", "lattice_lengths_A": [8.221, 8.221, 8.221], "face": "(110)", "cells_in_the_ending": 1, "outer_planes_before_relaxing": "YC, Y at 0.6 Å, C₃ at 1.4 Å, C at 1.7 Å (the cut goes through a plane of Y₂C₂, and leaves it partly filled, with YC)", "on_the_relaxed_bare_face": "each element's outermost atom lies at a depth of 0.0 Å for Y and 0.4 Å for C", "note": "The lattice lengths are the unstrained crystal's, and the bare levels the strained film's.", "bare_work_function_eV": 2.34}, "fit": "2 cells of Y₂C₃(110) on 3 of TaSi₂(10-10), with [001] along [1-21-3], in 93.7 Å² and 161 atoms; the film is strained by +0.4% and −2.4% in the plane and +1.5% along its normal", "values": {"work_of_separation_J_per_m2": 2.86, "shortest_distance_across_A": 2.01, "contact_potential_eV": -1.48}, "standard_errors": {}, "definitions": {"work_of_separation_J_per_m2": "The energy to part the interface into two relaxed slabs, with the film still strained.", "shortest_distance_across_A": "The shortest distance between an atom of the substrate and one of the film.", "contact_potential_eV": "The film's work function less the substrate's, on the bare faces that join."}, "search": ["the learned potential PET-MAD, with D3's dispersion, relaxed 48 placings of 6 pairs of endings, and has a work of separation of 2.98 J/m² for this one", "TaSi₂ ends, before relaxing and in one cell of its face, in Ta, Si₂ at 0.7 Å, Si at 1.3 Å, Ta₂ at 2.1 Å", "Y₂C₃ ends, before relaxing and in one cell of its face, in YC, Y at 0.6 Å, C₃ at 1.4 Å, C at 1.7 Å (the cut goes through a plane of Y₂C₂, and leaves it partly filled, with YC)"], "other_endings": ["in the same DFT with Y₂C₃ ending in C, Y at 0.3 Å, C₃ at 1.1 Å, C at 1.5 Å, which ranks 0.16 J/m² behind: contact potential −1.07 eV and work of separation 2.59 J/m², with a bare work function of 2.75 eV for Y₂C₃ and C–Si nearest across (its joined cell's furthest atom, of C, moved 1.33 Å; less sure, for a rearranged joined cell)", "in the same DFT with TaSi₂ ending in Si₂, Si at 0.7 Å, Ta₂ at 1.4 Å, Si at 2.2 Å and Y₂C₃ ending in Y₂C, Y at 0.6 Å, C₃ at 1.4 Å, C at 1.7 Å, which ranks 0.35 J/m² behind: contact potential −1.44 eV and work of separation 2.40 J/m², with a bare work function of 4.50 eV for TaSi₂, a bare work function of 3.06 eV for Y₂C₃ and C–Si nearest across (its joined cell's furthest atom, of C, moved 0.67 Å; less sure, for a slab that may have changed form)"], "bonding": "shortest distance across 2.01 Å (C–Si, the film's atom first); contacts within 1.17 times their covalent radii and 0.7 Å of both atoms' shortest: C–Si 1.1 per nm² at 2.01 Å, C–Ta 7.5 per nm² at 2.17–2.43 Å, Y–Si 8.5 per nm² at 2.62–3.31 Å, Y–Ta 2.1 per nm² at 3.21–3.31 Å", "structure": {"cell_A": [[4.767, 6.553, 0.0], [-9.534, 6.553, 0.0], [0.0, 0.0, 38.4]], "symbols": "Si Si Si Ta Ta Si Si Si Ta Si Si Si Ta Ta Si Si Si Ta Si Si Si Ta Ta Si Si Si Ta Si Si Si Ta Ta Si Si Si Ta Si Si Si Ta Ta Si Si Si Ta Si Si Si Ta Ta Si Si Si Ta Si Si Si Ta Ta Si Si Si Ta Si Si Si Ta Ta Si Si Si Ta Si Si Si Ta Ta Si Si Si Ta Y C Y C C C C Y C Y Y C Y C C C C Y C Y Y C Y C C C C Y C Y Y C Y C C C C Y C Y Y C Y C C C C Y C Y Y C Y C C C C Y C Y Y C Y C C C C Y C Y Y C Y C C C C Y C Y", "substrate_atoms": 81, "positions_from_the_learned_potential_A": [[-1.36, 6.34, 7.35], [-3.39, 8.96, 7.35], [-4.77, 4.37, 7.78], [-3.64, 6.56, 8.5], [-1.13, 8.73, 8.51], [-2.38, 10.92, 9.13], [-3.49, 8.72, 9.93], [-1.27, 6.57, 9.93], [-4.77, 10.92, 10.55], [-3.53, 6.53, 11.21], [-1.24, 8.76, 11.21], [-2.39, 10.92, 11.82], [-1.19, 6.55, 12.59], [-3.58, 8.74, 12.59], [-4.77, 10.91, 13.33], [-1.13, 8.75, 14.0], [-3.63, 6.55, 13.99], [-2.38, 10.92, 14.64], [-1.15, 6.56, 15.28], [-3.63, 8.74, 15.28], [-4.76, 4.38, 15.93], [-3.56, 6.58, 16.65], [-1.19, 8.77, 16.72], [-2.37, 10.97, 17.52], [-3.63, 8.94, 17.91], [-1.24, 6.46, 17.99], [-4.78, 11.02, 18.87], [-6.13, 6.34, 7.35], [1.37, 2.4, 7.35], [-4.77, 10.92, 7.78], [-8.4, 6.56, 8.5], [-5.9, 8.73, 8.51], [2.38, 4.37, 9.13], [1.27, 2.17, 9.93], [-6.04, 6.57, 9.93], [-0.0, 4.37, 10.55], [-8.3, 6.53, 11.21], [-6.01, 8.76, 11.21], [2.38, 4.37, 11.82], [-5.96, 6.55, 12.59], [1.19, 2.18, 12.59], [0.0, 4.38, 13.32], [-5.9, 8.73, 13.99], [-8.38, 6.55, 13.97], [2.38, 4.36, 14.64], [-5.89, 6.54, 15.29], [1.12, 2.19, 15.25], [-4.77, 10.9, 15.92], [-8.3, 6.55, 16.64], [-5.99, 8.73, 16.67], [2.32, 4.26, 17.56], [1.06, 2.24, 17.87], [-5.85, 6.48, 18.0], [-0.03, 4.38, 18.74], [3.4, 6.34, 7.35], [-3.39, 2.4, 7.35], [-0.0, 4.37, 7.78], [1.13, 6.56, 8.5], [-1.13, 2.18, 8.51], [-2.38, 4.37, 9.13], [1.27, 8.72, 9.93], [3.5, 6.57, 9.93], [-4.77, 4.37, 10.55], [1.24, 6.53, 11.21], [-1.24, 2.2, 11.21], [-2.39, 4.37, 11.82], [3.58, 6.55, 12.59], [1.19, 8.74, 12.59], [-4.77, 4.37, 13.34], [-1.14, 2.22, 13.94], [1.12, 6.54, 14.0], [-2.39, 4.37, 14.63], [3.65, 6.6, 15.14], [1.12, 8.73, 15.28], [-0.01, 4.36, 15.89], [1.14, 6.51, 16.71], [-1.21, 2.2, 16.6], [-2.42, 4.36, 17.52], [1.27, 8.82, 17.9], [3.59, 6.24, 17.47], [-4.82, 4.26, 18.74], [-2.35, 3.3, 31.05], [-0.09, 2.65, 30.8], [-5.82, 4.82, 30.43], [0.95, 2.32, 30.12], [-6.21, 7.16, 29.64], [2.0, 7.88, 29.81], [-3.67, 4.76, 29.62], [-1.19, 6.32, 28.89], [-2.64, 4.35, 28.85], [-0.9, 2.73, 28.27], [0.28, 9.22, 28.32], [0.67, 4.64, 28.17], [-4.62, 6.29, 27.68], [-0.03, 4.96, 27.07], [0.93, 1.56, 26.98], [-2.4, 7.15, 26.94], [-2.77, 2.07, 26.59], [-2.32, 4.63, 25.98], [-3.44, 2.47, 25.51], [-1.12, 10.23, 25.35], [-7.08, 6.94, 25.45], [-4.63, 5.75, 25.23], [-1.11, 1.41, 24.83], [-4.0, 5.24, 24.15], [-1.08, 3.81, 24.05], [-0.29, 4.9, 23.87], [-8.2, 8.3, 23.71], [-3.56, 3.01, 23.08], [-7.61, 7.8, 22.62], [-5.65, 5.87, 22.43], [-2.02, 5.89, 22.44], [-1.49, 1.23, 22.16], [0.14, 3.15, 22.04], [2.21, 7.98, 21.39], [-4.07, 4.76, 20.81], [-4.98, 3.77, 20.95], [-0.38, 5.18, 20.67], [0.17, 7.88, 20.27], [-1.28, 5.92, 19.91], [-3.52, 6.82, 19.8], [-4.74, 9.85, 31.05], [-2.47, 9.2, 30.8], [1.33, 4.82, 30.43], [-1.44, 8.87, 30.12], [0.94, 7.16, 29.64], [-5.15, 7.88, 29.81], [-6.05, 11.32, 29.62], [-8.34, 6.32, 28.89], [-5.02, 10.9, 28.85], [-3.28, 9.28, 28.27], [-6.87, 9.22, 28.32], [-6.48, 4.64, 28.17], [2.53, 6.29, 27.68], [-7.18, 4.96, 27.07], [-1.45, 8.11, 26.98], [-0.02, 0.6, 26.94], [-5.15, 8.62, 26.59], [-4.7, 11.18, 25.98], [-5.82, 9.02, 25.51], [1.26, 3.67, 25.35], [0.07, 6.94, 25.45], [2.52, 5.76, 25.22], [-3.5, 7.91, 24.82], [3.28, 5.39, 24.17], [-3.52, 10.37, 23.93], [-2.6, 11.33, 23.71], [-1.14, 8.3, 23.69], [-5.86, 9.54, 23.16], [-0.59, 7.84, 22.6], [1.51, 5.92, 22.55], [-4.45, 12.55, 22.52], [-3.9, 7.71, 22.24], [-2.45, 9.67, 21.71], [-4.86, 8.07, 21.42], [-6.22, 10.77, 20.41], [2.36, 3.97, 21.25], [-3.15, 11.7, 20.53], [-6.92, 8.17, 20.22], [-8.63, 6.16, 20.09], [-0.87, 1.12, 19.67]], "relaxed_positions_A": [[-1.36, 6.34, 7.35], [-3.39, 8.96, 7.35], [-4.77, 4.37, 7.78], [-3.64, 6.56, 8.5], [-1.13, 8.73, 8.51], [-2.38, 10.92, 9.13], [-3.49, 8.72, 9.93], [-1.27, 6.57, 9.93], [-4.77, 10.92, 10.55], [-3.53, 6.53, 11.21], [-1.24, 8.76, 11.21], [-2.39, 10.92, 11.82], [-1.19, 6.55, 12.59], [-3.58, 8.74, 12.59], [-4.77, 10.92, 13.35], [-1.14, 8.74, 14.03], [-3.64, 6.56, 14.02], [-2.39, 10.92, 14.68], [-1.13, 6.55, 15.31], [-3.64, 8.75, 15.33], [-4.77, 4.36, 15.98], [-3.55, 6.55, 16.7], [-1.18, 8.74, 16.79], [-2.33, 10.95, 17.61], [-3.65, 8.94, 17.98], [-1.23, 6.47, 18.05], [-4.78, 11.03, 18.93], [-6.13, 6.34, 7.35], [1.37, 2.4, 7.35], [-4.77, 10.92, 7.78], [-8.4, 6.56, 8.5], [-5.9, 8.73, 8.51], [2.38, 4.37, 9.13], [1.27, 2.17, 9.93], [-6.04, 6.57, 9.93], [-0.0, 4.37, 10.55], [-8.3, 6.53, 11.21], [-6.01, 8.76, 11.21], [2.38, 4.37, 11.82], [-5.96, 6.55, 12.59], [1.19, 2.18, 12.59], [0.01, 4.38, 13.35], [-5.9, 8.73, 14.03], [-8.38, 6.55, 14.01], [2.38, 4.37, 14.66], [-5.89, 6.53, 15.34], [1.14, 2.19, 15.31], [-4.78, 10.9, 15.98], [-8.32, 6.54, 16.71], [-5.99, 8.73, 16.73], [2.32, 4.27, 17.74], [1.06, 2.25, 17.94], [-5.83, 6.48, 18.11], [-0.08, 4.36, 18.75], [3.4, 6.34, 7.35], [-3.39, 2.4, 7.35], [-0.0, 4.37, 7.78], [1.13, 6.56, 8.5], [-1.13, 2.18, 8.51], [-2.38, 4.37, 9.13], [1.27, 8.72, 9.93], [3.5, 6.57, 9.93], [-4.77, 4.37, 10.55], [1.24, 6.53, 11.21], [-1.24, 2.2, 11.21], [-2.39, 4.37, 11.82], [3.58, 6.55, 12.59], [1.19, 8.74, 12.59], [-4.77, 4.36, 13.36], [-1.14, 2.21, 13.98], [1.13, 6.56, 14.03], [-2.39, 4.36, 14.66], [3.66, 6.56, 15.21], [1.12, 8.74, 15.33], [-0.0, 4.36, 15.92], [1.16, 6.5, 16.75], [-1.21, 2.2, 16.63], [-2.42, 4.35, 17.55], [1.31, 8.8, 18.03], [3.55, 6.26, 17.6], [-4.76, 4.26, 18.83], [-2.35, 3.34, 31.19], [-0.08, 2.7, 30.94], [-5.81, 4.86, 30.57], [0.95, 2.37, 30.26], [-6.21, 7.2, 29.78], [2.0, 7.92, 29.95], [-3.67, 4.81, 29.76], [-1.19, 6.36, 29.03], [-2.63, 4.39, 28.99], [-0.9, 2.77, 28.41], [0.28, 9.27, 28.46], [0.68, 4.69, 28.31], [-4.61, 6.33, 27.82], [-0.03, 5.0, 27.21], [0.93, 1.6, 27.12], [-2.4, 7.2, 27.08], [-2.77, 2.11, 26.73], [-2.31, 4.67, 26.12], [-3.43, 2.51, 25.65], [-1.12, 10.27, 25.49], [-7.08, 6.98, 25.59], [-4.67, 5.81, 25.32], [-1.12, 1.43, 24.97], [-3.9, 5.34, 24.3], [-1.08, 3.79, 24.19], [-0.34, 4.92, 24.03], [-8.2, 8.33, 23.84], [-3.55, 3.02, 23.2], [-7.55, 7.83, 22.77], [-5.58, 5.92, 22.66], [-2.0, 5.94, 22.57], [-1.5, 1.28, 22.25], [0.17, 3.21, 22.14], [2.2, 7.92, 21.47], [-4.06, 4.84, 20.89], [-4.91, 3.82, 21.08], [-0.52, 5.07, 20.77], [0.13, 7.92, 20.37], [-1.26, 5.93, 19.98], [-3.52, 6.93, 19.89], [-4.73, 9.89, 31.19], [-2.47, 9.25, 30.94], [1.34, 4.86, 30.57], [-1.43, 8.92, 30.26], [0.94, 7.2, 29.78], [-5.15, 7.92, 29.95], [-6.05, 11.36, 29.76], [-8.34, 6.36, 29.03], [-5.02, 10.94, 28.99], [-3.28, 9.32, 28.41], [-6.87, 9.27, 28.46], [-6.47, 4.69, 28.31], [2.54, 6.33, 27.82], [-7.18, 5.0, 27.21], [-1.45, 8.15, 27.12], [-0.02, 0.64, 27.08], [-5.15, 8.66, 26.73], [-4.7, 11.23, 26.12], [-5.82, 9.07, 25.65], [1.27, 3.72, 25.49], [0.07, 6.98, 25.59], [2.47, 5.83, 25.29], [-3.5, 7.95, 24.95], [3.34, 5.43, 24.32], [-3.46, 10.37, 24.15], [-2.65, 11.4, 23.87], [-1.09, 8.38, 23.82], [-5.85, 9.57, 23.27], [-0.51, 7.82, 22.76], [1.54, 5.98, 22.76], [-4.4, 12.63, 22.62], [-3.92, 7.84, 22.41], [-2.38, 9.69, 21.88], [-4.86, 8.09, 21.52], [-6.19, 10.82, 20.56], [2.4, 4.03, 21.4], [-3.21, 11.66, 20.67], [-6.91, 8.2, 20.3], [-8.61, 6.15, 20.19], [-0.85, 1.16, 19.75]], "largest_force_eV_per_A": 0.17}, "run_times": ["structure search with the learned potential PET-MAD and D3 (161 atoms): 524 s on 16 vCPUs (AMD EPYC).", "r²SCAN+rVV10 relaxation of a slab in our DFT code, 6 runs (80 to 161 atoms): 91 to 1,734 s each on 16 vCPUs (Intel Xeon).", "r²SCAN+rVV10 single point of a slab in our DFT code, 6 runs (80 to 161 atoms): 85 to 847 s each on 16 vCPUs (AMD EPYC, Intel Xeon).", "r²SCAN+rVV10 relaxation of a slab in our DFT code, 2 runs (80 atoms): 261 to 332 s each on 16 vCPUs (Intel Xeon).", "r²SCAN+rVV10 single point of a slab in our DFT code, 2 runs (80 atoms): 285 to 395 s each on 16 vCPUs (Intel Xeon)."]}